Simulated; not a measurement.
{"series": "dissociative adsorption, as the face changes (reaction: SbH₃(g) → SbH₂* + H*; crystal: Si; cover of the other sites: none)", "what_changes": "the face", "about": "These values are gathered from the members' own records, and the series may have further members that aren't given here. A pair of members is compared in the methods that have both. The methods disagree on it if two put it in opposite orders, each by more than any stated margin, and it's otherwise too close to tell if one is within that margin. Signs are counted likewise. A percentage is null where the mean size is within the margin. Agreement between methods doesn't show that they're right.", "quantities": [{"quantity": "the largest rise on the whole way from the reactants to the products, any desorption included, in eV", "methods_and_checks": ["Plane-wave PAW DFT on slabs in the DFT code, with no zero-point terms. A learned potential proposed the structures, r²SCAN+rVV10 converged them, and any other method is a single point on those. This sort of step missed our check against measurements. Against 3 measured activation energies of hydrides' and HCl's sticking on Si(001) and Ge(001), with zero-point terms added and the lowest of our mechanisms for each, r²SCAN+rVV10 was off by 0.33 eV on average (98% of their mean size), and too low in each. On the same structures the error was 0.26 eV (77%) in HSE06-D3(BJ), 0.21 eV (62%) in rev-vdW-DF2, 0.19 eV (57%) in RPBE. An apparent activation energy of sticking is only a rough measure of the saddle's energy from the gas. RPBE has no dispersion term, so can put a state that dispersion binds, as it does a large adsorbed molecule, far too high. The methods' agreement is therefore also counted without it."], "members": [{"member": "(001)-2×1 with rebonded SB steps, at two neighbouring rebonded atoms at a step's foot (bare Si and bare Si)", "note": "No saddle was found. Its own record lists a doubt.", "r²SCAN+rVV10": 0.0}, {"member": "(001)-2×1, at the two atoms of one dimer (bare Si and bare Si)", "note": "Its own record lists a doubt.", "r²SCAN+rVV10": 0.51, "HSE06-D3(BJ)": 0.59, "rev-vdW-DF2": 0.49, "RPBE": 0.46}]}, {"quantity": "the reaction energy, in eV", "methods_and_checks": ["Plane-wave PAW DFT on slabs in the DFT code, with no zero-point terms. A learned potential proposed the structures, r²SCAN+rVV10 converged them, and any other method is a single point on those. This sort of step missed our check against measurements. Against 3 measured activation energies of hydrides' and HCl's sticking on Si(001) and Ge(001), with zero-point terms added and the lowest of our mechanisms for each, r²SCAN+rVV10 was off by 0.33 eV on average (98% of their mean size), and too low in each. On the same structures the error was 0.26 eV (77%) in HSE06-D3(BJ), 0.21 eV (62%) in rev-vdW-DF2, 0.19 eV (57%) in RPBE. An apparent activation energy of sticking is only a rough measure of the saddle's energy from the gas. RPBE has no dispersion term, so can put a state that dispersion binds, as it does a large adsorbed molecule, far too high. The methods' agreement is therefore also counted without it."], "members": [{"member": "(001)-2×1 with rebonded SB steps, at two neighbouring rebonded atoms at a step's foot (bare Si and bare Si)", "note": "Its own record lists a doubt.", "r²SCAN+rVV10": -2.82, "HSE06-D3(BJ)": -2.93, "rev-vdW-DF2": -2.52, "RPBE": -2.09}, {"member": "(001)-2×1, at the two atoms of one dimer (bare Si and bare Si)", "note": "Its own record lists a doubt.", "r²SCAN+rVV10": -2.68, "HSE06-D3(BJ)": -2.8, "rev-vdW-DF2": -2.43, "RPBE": -1.98}], "agreement": {"margin": 0.03, "all methods but RPBE": {"on_each_member's_sign": {"agree": 2, "disagree": 0}, "on_each_pair's_order": {"agree": 1, "disagree": 0}}, "all methods": {"on_each_member's_sign": {"agree": 2, "disagree": 0}, "on_each_pair's_order": {"agree": 1, "disagree": 0}}, "HSE06-D3(BJ) against r²SCAN+rVV10": {"on_each_member's_sign": {"agree": 2, "disagree": 0}, "on_each_pair's_order": {"agree": 1, "disagree": 0}, "mean_difference": -0.115, "mean_absolute_difference_as_percent_of_the_mean_size": 4.2, "mean_absolute_difference_in_changes_between_members_as_percent_of_their_mean_size": 7.1}, "rev-vdW-DF2 against r²SCAN+rVV10": {"on_each_member's_sign": {"agree": 2, "disagree": 0}, "on_each_pair's_order": {"agree": 1, "disagree": 0}, "mean_difference": 0.275, "mean_absolute_difference_as_percent_of_the_mean_size": 10.0, "mean_absolute_difference_in_changes_between_members_as_percent_of_their_mean_size": 35.7}, "RPBE against r²SCAN+rVV10": {"on_each_member's_sign": {"agree": 2, "disagree": 0}, "on_each_pair's_order": {"agree": 1, "disagree": 0}, "mean_difference": 0.715, "mean_absolute_difference_as_percent_of_the_mean_size": 26.0, "mean_absolute_difference_in_changes_between_members_as_percent_of_their_mean_size": 21.4}}}]}